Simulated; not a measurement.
{"formula": "Li2CrTiSe4", "space_group": "P2/m", "property": "electric field gradients and quadrupole couplings", "method": {"name": "r²SCAN", "program": "dft", "known_error": "These runs use the DFT code's usual PAW data, as the ground state did."}, "notes": ["The gradients are for atoms at rest. Vzz is the tensor's principal value of largest size. A coupling is the size of eQVzz/h, for the isotope's tabulated quadrupole moment Q (Stone, IAEA, INDC(NDS)-0833, 2021). A site's number counts its element's sites in the structure's order.", "The gradients are those of the magnetic state, whose order, uneven filling of the orbitals or slight distortion can give a site a gradient or an asymmetry that the structure's symmetry forbids. Where it makes a site's atoms differ, the largest is given. An NQR line leaves out the hyperfine field of that order, which would split it.", "The remaining notes are on the crystal's structure and ground state.", "Without a U, r²SCAN can turn an insulating sulfide or selenide with moments into a metal, as r²SCAN did GaV₄S₈ in our tests, though most such metals had no gap in HSE06 either.", "r²SCAN can give a metal moments that are too large, or that the real one lacks, and can choose the wrong order."], "caution": "Some of these results are doubtful; see the notes after them.", "values": {"sites": {"Li1": {"Vzz_1e21_V_per_m2": -0.01}, "Li2": {"Vzz_1e21_V_per_m2": 0.01}, "Cr": {"Vzz_1e21_V_per_m2": 0.71, "asymmetry": 0.27, "isotope": "53Cr", "quadrupole_coupling_size_MHz": 2.56, "highest_NQR_line_MHz": 1.3}, "Ti": {"Vzz_1e21_V_per_m2": 4.06, "asymmetry": 0.11, "Vzz_axis": "at 46° to its shortest bond (to Se)", "isotope": "49Ti", "quadrupole_coupling_size_MHz": 24.3, "highest_NQR_line_MHz": 5.19}, "Se1": {"Vzz_1e21_V_per_m2": -6.97, "asymmetry": 0.1}, "Se2": {"Vzz_1e21_V_per_m2": 6.24, "asymmetry": 0.52}}}, "structure": {"cell": {"a": 6.481, "b": 3.706, "c": 6.665, "beta": 108.8}, "sites": [["Li", "1a", 0, 0, 0], ["Li", "1e", 0.5, 0.5, 0], ["Cr", "1f", 0, 0.5, 0.5], ["Ti", "1g", 0.5, 0, 0.5], ["Se", "2m", 0.2385, 0, 0.7283], ["Se", "2n", 0.2509, 0.5, 0.2684]], "relaxed_in": "r²SCAN", "starting_structure": "a calculated one from the Alexandria database"}, "ground_state": {"method": "r²SCAN", "program": "dft", "energy_above_hull_meV_per_atom": 33, "magnetic_order": "ferromagnetic", "kind_of_order_is_decided_in_this_method": false}, "notes_on_the_results": {"notes": ["At Li1, Li2, Cr, Se1 and Se2, a coarser mesh of k-points may change the gradient by up to a quarter, or by 0.04 × 10²¹ V/m² where it is small.", "At Li1 the asymmetry comes out as 0.94, and 7Li's coupling and highest NQR line as 0.0078 and 0.0044 MHz. Only Vzz is given as a value, and it shows only that the gradient is near zero, since in a metal so small a one may be mostly the k-mesh's noise.", "At Li2 the asymmetry comes out as 0.47, and 7Li's coupling and highest NQR line as 0.0096 and 0.005 MHz. Only Vzz is given as a value, and it shows only that the gradient is near zero, since in a metal so small a one may be mostly the k-mesh's noise.", "Where the asymmetry is near 1, Vzz's sign and axis say little.", "The remaining notes are on the crystal's structure and ground state.", "The magnetic order is undecided, since the lowest states are too close to rank with confidence.", "The gap depends on the order: in r²SCAN and on the same k-points, another state, with opposed spins and no net moment, has a gap of 0.27 eV."]}, "run_times": {"this_property": ["r²SCAN single point with electric field gradients (8 atoms, 2,574 k-points, spin-polarised): 3.1 min on 16 vCPUs (Intel Xeon).", "r²SCAN single point with electric field gradients on a coarser k-mesh as a check (8 atoms, 1,260 k-points, spin-polarised): 2.2 min on 16 vCPUs (Intel Xeon).", "Together these used 85 vCPU-minutes."]}}